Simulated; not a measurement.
{"formula": "La2Bi", "space_group": "I4/mmm", "property": "Raman spectrum", "method": {"name": "harmonic modes at Γ, from force constants by displacements in r²SCAN+rVV10", "program": "The DFT code, with our own scripts for the modes and their symmetries", "known_error": "In our tests on 8 metals, half of 23 measured Raman lines were met within 2.1%, but three were 13 to 15% off."}, "notes": ["Only a few kinds of bond are examined in naming a mode's motion, so it may also stretch others.", "The lines' areas aren't calculated.", "Scattering by magnons is left out.", "The k-points can move a metal's low modes far: in our tests a denser mesh raised one by half in one metal, and made a large imaginary one real in another.", "The vibrations are calculated without spin–orbit coupling, which can shift them with such heavy atoms."], "caution": "Some of these results are doubtful; see the notes after them.", "values": {"lines_allowed_by_symmetry": 4, "strongest_line_cm-1": null, "strongest_line_percent_of_area": null, "strongest_line_efficiency_1e-9_per_cm_per_sr": null, "total_efficiency_1e-9_per_cm_per_sr": null, "lines": [{"frequency_cm-1": 50, "symmetry": "Eg", "kinetic_energy_and_motion": "Bi 68%, La 32%"}, {"frequency_cm-1": 77, "symmetry": "A1g", "kinetic_energy_and_motion": "Bi 70%, La 30%"}, {"frequency_cm-1": 103, "symmetry": "A1g", "kinetic_energy_and_motion": "La 70%, Bi 30%"}, {"frequency_cm-1": 115, "symmetry": "Eg", "kinetic_energy_and_motion": "La 68%, Bi 32%; stretches La–Bi"}], "optical_modes_by_where_symmetry_allows_them": {"Raman": "2A1g + 2Eg", "infrared": "2A2u + 3Eu", "neither Raman nor infrared": "B2u"}}, "structure": {"cell": {"a": 4.661, "c": 18.698}, "sites": [["La", "4c", 0, 0.5, 0], ["La", "4e", 0, 0, 0.1815], ["Bi", "4e", 0, 0, 0.3636]], "relaxed_in": "r²SCAN+rVV10", "starting_structure": "a calculated one from the Materials Project"}, "ground_state": {"method": "r²SCAN+rVV10", "program": "dft", "energy_above_hull_meV_per_atom": 0, "magnetic_order": "ferromagnetic"}, "notes_on_the_results": {"notes": ["In r²SCAN+rVV10 the crystal has no gap, so any laser would be in resonance.", "A separate calculation of its harmonic spectrum, by frozen waves, found no imaginary mode at its own wavevectors.", "The remaining notes are on the crystal's structure and ground state.", "DFT often gives a metal weak moments that the real one lacks, so this one's may not be real."]}, "run_times": {"this_property": ["r²SCAN+rVV10 finite-difference Γ-point phonons with their ground state (6 atoms, 512 k-points, spin-polarised): 6.3 min on 16 vCPUs (AMD EPYC)."]}}